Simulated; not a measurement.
{"formula": "In2O3", "space_group": "R-3c", "property": "core-level shift in X-ray photoemission", "of": {"line": "O 1s", "reference": "IrO₂, in space group 136"}, "method": {"name": "r²SCAN without spin–orbit coupling, with a core electron taken out of one atom in a supercell of 80 atoms, and the valence electrons relaxed (ΔSCF). Our own script subtracts the reference crystal's result", "program": "VASP 6.6.1, with our DFT code and pydefect 0.10.1 for a charged supercell's images", "known_error": "In our tests on 16 lines of oxides with a gap, 11 shifts were 0.4 to 1.5 eV above the measured ones, by 1.1 on average, and the others, which were Ti's and those of the narrow-gap Bi₂O₂Se, were up to 0.8 below them."}, "notes": ["The hole leaves the supercell charged. The screening part includes a correction of +0.46 eV for its periodic images, with the electrons' permittivity of 4.3 to 4.5 that our DFT code gives in r²SCAN.", "Counted from the valence band's top, as the known error's measurements of such crystals are too, a shift tells as much of that top as of the atom's charge. Counted from the Fermi level, as most spectra are, the line would lie higher by up to that top's real distance from the conduction band. The top is r²SCAN's, whose error differs between kinds of state, so a small shift between two crystals with unlike tops may be the functional's.", "A positive shift is a higher binding energy than the reference's. The initial-state part is from the level's depth in the ground state, and the screening part is positive where the hole is screened less well than in the reference. Satellites, vibrations and surfaces are left out.", "The level's depth is from the crystal's own cell, and the screening part from two runs of the supercell with the same settings, with the hole and without. There the hole's atom is a species of its own, and the others may have softer PAW files.", "The reference was calculated at its measured structure.", "The remaining notes are on the crystal's structure and ground state.", "The measured crystal that matches it was made under high pressure, and may be only metastable at normal pressure.", "A real form can lie above another if it is made at high pressure or temperature. DFT can also misrank two forms, as r²SCAN puts rutile above anatase, and hcp Co above bcc.", "The gap of an oxide of Zn, Cd, In or tetravalent Sn in r²SCAN is often half the real one."], "caution": "The crystal's structure or ground state is in some doubt; see the notes after the results.", "values": {"binding_energy_from_the_valence_band_top_eV": 527.72, "binding_energy_shift_eV": -2.28, "initial_state_part_eV": -3.56, "screening_part_eV": 1.29, "counted_from": "the valence band's top", "reference_counted_from": "the Fermi level"}, "structure": {"cell": {"a": 5.508, "c": 14.561}, "sites": [["In", "12c", 0, 0, 0.143], ["O", "18e", 0.2966, 0, 0.25]], "relaxed_in": "r²SCAN", "starting_structure": "a measured one from the Crystallography Open Database"}, "ground_state": {"method": "r²SCAN", "program": "our DFT code", "energy_above_hull_meV_per_atom": 21, "magnetic_order": "none"}, "notes_on_the_results": {"notes": ["The remaining notes are on the crystal's structure and ground state.", "The crystal lies 21 meV per atom above another structure of this formula, a measured one (COD 2310009) in space group Ia-3."]}, "run_times": {"this_property": ["Our DFT code, r²SCAN DFPT permittivity and Born charges with their ground state (10 atoms, 162 k-points, further k-points of its own for the field's response): 12 s on 16 vCPUs (AMD EPYC).", "pydefect, image-charge correction: 1 s on 4 vCPUs (AMD EPYC).", "Its runs, timed or not, include those on its reference."]}}